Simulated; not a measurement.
{"formula": "Ba2ErCl7", "space_group": "P2_1/c", "property": "surface energy and band edges", "of": {"face": "(1 0 2)", "termination": "2 Cl, with Cl at 0.13 Å beneath it as cut"}, "method": {"name": "r²SCAN+rVV10 on a slab, with HSE06 for the band edges that are marked so", "program": "our DFT code", "known_error": "In our tests on ten faces, ionisation energies were on average 0.4 eV off in HSE06 and 0.8 in r²SCAN, and up to 1.1 and 1.7 too low (MgO), and seven faces' affinities 0.3 and 0.4 eV off on average, and up to 0.9 and 1.2; the surface energy is untested."}, "notes": ["The band edges are the crystal's own, and leave out the face's states in the gap.", "The cut breaks 9.1 Ba–Cl (3.06 to 3.31 Å) and 1.5 Er–Cl (2.75 Å) bonds per nm², besides 1.5 Ba–Cl (3.93 Å) contacts, for the two new faces together.", "The band edges leave out the 4f levels of Er, which may really lie in the gap and set the ionisation energy or the affinity.", "The slab is bare and stoichiometric. A learned potential (PET-OMat) chose its cut and starting positions, from which r²SCAN+rVV10 relaxed it, with its middle held. A reconstruction may have been missed.", "The remaining notes are on the crystal's structure and ground state.", "Er is calculated as trivalent, with its 4f electrons held in the core, so their moment and levels are left out. Its PAW file is pslibrary's, regenerated with an added f projector that was set by agreement with VASP.", "The gap in r²SCAN+rVV10 is usually too narrow, but the 4f levels that are left out, above all Pr's and Tb's, can really lie inside a wide gap, and make the real one narrower still."], "caution": "Some of these results are doubtful; see the notes after them.", "values": {"surface_energy_J_per_m2": 0.34, "ionisation_energy_eV": 7.66, "electron_affinity_eV": 2.26, "ionisation_energy_hse06_eV": 8.22, "electron_affinity_hse06_eV": 1.9, "gap_at_face_eV": 5.23, "filled_surface_states_above_valence_top_eV": 0.16, "tensile_surface_stress_averaged_over_directions_N_per_m": 0.6, "outer_atoms_move_out_from_slab_middle_A": {"Cl": {"least": -0.03, "greatest": 0.43}}}, "structure": {"cell": {"a": 6.74, "b": 15.465, "c": 10.463, "beta": 90.56}, "sites": [["Ba", "4e", 0.2363, 0.0611, 0.3238], ["Ba", "4e", 0.2366, 0.7201, 0.4506], ["Er", "4e", 0.283, 0.1268, 0.782], ["Cl", "4e", 0.0116, 0.2429, 0.3022], ["Cl", "4e", 0.0131, 0.105, 0.586], ["Cl", "4e", 0.2094, 0.5408, 0.2861], ["Cl", "4e", 0.2114, 0.1396, 0.0296], ["Cl", "4e", 0.3678, 0.5701, 0.6225], ["Cl", "4e", 0.5001, 0.2284, 0.2961], ["Cl", "4e", 0.4977, 0.6044, 0.9287]], "relaxed_in": "r²SCAN+rVV10", "starting_structure": "a measured one from the Crystallography Open Database", "slab": {"atoms": 200, "thickness_A": 20.6, "surface_cell": {"a": 15.46, "b": 17.14, "gamma": 90.0}}}, "ground_state": {"method": "r²SCAN+rVV10", "program": "our DFT code", "energy_above_hull_meV_per_atom": 0, "magnetic_order_without_4f_moments": "none"}, "notes_on_the_results": {"notes": ["Relaxing moves Cl atoms by up to 1.1 Å, so the values are of a face that has rearranged, and may no longer end as it was cut.", "The remaining notes are on the crystal's structure and ground state.", "Learned potentials relaxed some other structures of this formula and put them higher, and DFT didn't calculate them, so one may still be lower."]}, "run_times": {"this_property": ["The learned potential PET-OMat, first guess at the structure, which DFT may not use (40 atoms): 16 s on 4 vCPUs (AMD EPYC).", "The learned potential PET-OMat, screening and relaxations of candidate slabs, 3 runs (at most 128 atoms): from 68 s (1 face) to 15 min (15 faces) on 16 vCPUs, summing to 19 min.", "Our DFT code, r²SCAN+rVV10 relaxation in a fixed cell, 8 runs (cell with vacuum): from 42 s (40 atoms, 6 k-points, 5 steps) to 6.0 min (200 atoms, 2 k-points, 7 steps) on 16 vCPUs (Intel Xeon), summing to 20 min.", "Our DFT code, r²SCAN+rVV10 single point, 16 runs: from 14 s (40 atoms, 4 k-points, cell with vacuum) to 6.1 min (200 atoms, 4 k-points, cell with vacuum) on 16 vCPUs (Intel Xeon), summing to 19 min.", "Our DFT code, r²SCAN+rVV10 single point with band energies, 6 runs: from 10 s (40 atoms, 6 k-points, bands at 1 k-point) to 18 min (200 atoms, 4 k-points, bands at 12 k-points, cell with vacuum) on 16 vCPUs (Intel Xeon), summing to 28 min.", "Our DFT code, HSE06 single point with band energies (40 atoms, 6 k-points, bands at 2 k-points): 5.2 min on 32 vCPUs (Intel Xeon).", "Our DFT code, HSE06 single point (120 atoms, 1 k-point, cell with vacuum): 1.8 h on 32 vCPUs (Intel Xeon).", "Our DFT code, HSE06 single point, 3 runs (40 atoms, cell with vacuum): from 6.8 min (2 k-points) to 26 min (4 k-points) on 16 vCPUs (Intel Xeon), summing to 48 min.", "Together these used 97 vCPU-hours.", "These runs were for 4 cuts of its faces together."]}}